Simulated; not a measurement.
{"formula": "TlWBr6", "space_group": "C2/c", "property": "Bader charges", "method": {"name": "r²SCAN+U+rVV10 (U = 3 eV on W), with Bader's analysis of the density", "program": "our DFT code", "known_error": "In our tests on over 100 crystals, our DFT code's and VASP's mean charges of an element differed by 0.01 e in the median, and by about 0.3 e at most, in perchlorates, where our DFT code's match a calculation with all the electrons."}, "notes": ["Sites are numbered by element in the order of the structure's list, and are given only where an element's atoms differ by 0.05 e or more.", "A Bader charge is not an oxidation state: in a salt it's usually smaller, and in an alloy it also counts how the atoms share the space.", "Our own script averages the atoms' charges, and gives any maximum of the density on a bond between two like atoms of a non-metal or metalloid to those atoms.", "The values leave out spin–orbit coupling.", "The remaining notes are on the crystal's structure and ground state.", "The magnetic orders were compared without spin–orbit coupling, which is strong on W, and can change which is lowest.", "r²SCAN+U+rVV10 can choose the wrong magnetic order, or give one to a crystal that really has none."], "caution": "The crystal's structure or ground state is in some doubt; see the notes after the results.", "values": {"mean_charges_e": {"Tl": 0.72, "W": 2.0, "Br": -0.45}, "charges_of_unlike_sites_e": {"Br1": -0.41, "Br2": -0.48, "Br3": -0.47}, "mean_basin_volumes_Å3": {"Tl": 28.7, "W": 13.3, "Br": 35.1}}, "structure": {"cell": {"a": 10.19, "b": 8.726, "c": 11.419, "beta": 95.18}, "sites": [["Tl", "4e", 0, 0.507, 0.25], ["W", "4c", 0.25, 0.25, 0], ["Br", "8f", 0.0282, 0.1722, 0.9174], ["Br", "8f", 0.1857, 0.2032, 0.206], ["Br", "8f", 0.1803, 0.4731, 0.5059]], "relaxed_in": "r²SCAN+U+rVV10 (U = 3 eV on W)", "starting_structure": "a calculated one from the Alexandria database"}, "ground_state": {"method": "r²SCAN+U+rVV10", "program": "our DFT code", "energy_above_hull_meV_per_atom": 12, "magnetic_order": "antiferromagnetic", "kind_of_order_is_decided_in_this_method": false}, "notes_on_the_results": {"notes": ["The remaining notes are on the crystal's structure and ground state.", "The crystal's relaxation moved far from the starting structure.", "The magnetic order is undecided, since the lowest states are too close to rank with confidence.", "The gap depends on the order: in r²SCAN+U+rVV10 and on the same k-points, another state, with a net moment of 1.0 μB per formula unit, has a gap that is 0.43 eV narrower.", "The gap in r²SCAN+U+rVV10 may be too narrow, but a U on Mo or W can also open a gap in a crystal that is really a metal."]}, "run_times": {"this_property": ["Our DFT code, r²SCAN+U+rVV10 single point with Bader charges (32 atoms, 48 k-points, spin-polarised): 74 s on 16 vCPUs (AMD EPYC)."]}}